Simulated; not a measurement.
{"formula": "Sr2Mg7", "space_group": "R-3m", "property": "Bader charges", "method": {"name": "r²SCAN, with Bader's analysis of the density", "program": "our DFT code", "known_error": "In our tests on over 100 crystals, our DFT code's and VASP's mean charges of an element differed by 0.01 e in the median, and by about 0.3 e at most, in perchlorates, where our DFT code's match a calculation with all the electrons."}, "notes": ["Sites are numbered by element in the order of the structure's list, and are given only where an element's atoms differ by 0.05 e or more.", "A Bader charge is not an oxidation state: in a salt it's usually smaller, and in an alloy it also counts how the atoms share the space.", "Our own script averages the atoms' charges, and gives any maximum of the density on a bond between two like atoms of a non-metal or metalloid to those atoms.", "Electrons between the atoms, as in an electride, count as an atom's unless the density has a maximum there."], "values": {"mean_charges_e": {"Sr": 1.24, "Mg": -0.35}, "charges_of_unlike_sites_e": {"Sr1": 1.19, "Sr2": 1.29, "Mg1": -0.19, "Mg2": -1.14, "Mg3": -0.93, "Mg4": 0.2, "Mg5": -0.2}, "mean_basin_volumes_Å3": {"Sr": 24.4, "Mg": 30.4}}, "structure": {"cell": {"a": 6.318, "c": 45.428}, "sites": [["Sr", "6c", 0, 0, 0.3491], ["Sr", "6c", 0, 0, 0.4461], ["Mg", "3a", 0, 0, 0], ["Mg", "6c", 0, 0, 0.1119], ["Mg", "6c", 0, 0, 0.2214], ["Mg", "9d", 0.5, 0, 0.5], ["Mg", "18h", 0.1662, 0.8338, 0.7237]], "relaxed_in": "r²SCAN", "starting_structure": "a calculated one from the Alexandria database"}, "ground_state": {"method": "r²SCAN", "program": "our DFT code", "energy_above_hull_meV_per_atom": 14, "magnetic_order": "none"}, "run_times": {"this_property": ["Our DFT code, r²SCAN single point with Bader charges (18 atoms, 242 k-points): 26 s on 16 vCPUs (AMD EPYC)."]}}